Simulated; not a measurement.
{"material": "amorphous Ba₂Nb₂O₇ on GaN", "family": "amorphous insulators on GaN and silicon carbide", "design": {"channel": "GaN", "host": "Ba", "guest": "Nb", "share": 0.5, "nitrogen": 0}, "what": "one cell of amorphous Ba₂Nb₂O₇", "formula": "Ba18Nb18O63", "method": "Quenched from the melt with the learned potential PET-MAD, which also gave the vibrations, and relaxed with its cell in r²SCAN (our DFT code). The gap with vibrations is from one snapshot, so its difference from the gap at rest is noisy. A gap is at Γ. It passes over one filled level for every 20 anions, and up to as many empty ones that are spread over fewer than ten atoms. The number of empty levels that are passed over is 1 in r²SCAN, 1 in HSE06, and in dielectric-dependent PBE0 1 at rest and 3 in the snapshot. So those four gaps may not all end on the same level. With 1 empty level passed over in each, and the same filled ones, the gaps would be 4.30, 5.37, 6.60 and 5.85 eV. Our DFT code is version 0.2.0, and VASP is version 6.6.1, in our patched build r10. PET-MAD gives forces in two ways, as the gradient of its energy and by a quicker direct prediction, which needn't agree with it. This cell was quenched with the gradient, and the glasses in the method's own check against measurements with the direct forces. The optical permittivity is from r²SCAN in VASP.", "check_against_measurements": {"summary": "Barriers for holes were compared with 18 photoemission values from three groups, mostly of simple oxides on GaN. A change of insulator within one group's values was 0.63 eV off, against 1.03 eV for predicting no change, but among the metal oxides alone it was hardly better than predicting no change. Barriers for electrons failed the same check (1.6 eV off, no better than no change), and oxynitrides, the interface's own dipole and the other properties are unchecked.", "properties": {"barrier for holes": {"bar": "missed, with an error in a change of 0.63 eV, where 0.5 was allowed and predicting no change gives 1.03", "least_change_taken_as_resolved": "0.65 eV"}}, "failed": {"barrier for electrons": "an error in a change of 1.63 eV, against a bar of 0.50 and 1.60 for predicting no change"}}, "known_limit": "Against 12 measured cases on GaN and SiC, ten of this method's conduction edges were within about 0.8 eV, as often high as low. MgO's was about 3 eV too low, and that of an oxide of Al and Ti 1.5 eV too high. So a change in the barrier for electrons between insulators was no better than predicting none.", "caveats": ["By our own rule, a cell is partly crystallised if its cations' strongest Bragg peak is over half a perfect crystal's. Glassy ones have 0.15 to 0.4 of it, and some lie between.", "The hybrid's gaps of these glasses can miss those of real films by about 2 eV either way. Silica's is 9.9 eV against a measured 8.9 (Afanas'ev and Stesmans, 2000), and MgO's barriers on GaN are 2.3 eV for holes and 0.1 for electrons, against a measured 1.2 and 2.8 (Supardan and colleagues, 2019)."], "quench_ps": 13.8, "partly_crystallised": false, "density_g_cm3": 4.612, "optical_permittivity_zz": 3.34, "gap_ev": {"r2scan": 4.303, "hse06": 5.37, "dielectric_dependent_pbe0": 6.597, "dielectric_dependent_pbe0_with_vibrations": 6.123}, "cations": {"Ba": {"anions_around": 6.611, "median_bond_angstrom": 2.738}, "Nb": {"anions_around": 4.944, "median_bond_angstrom": 1.914}}, "largest_force_left_ev_angstrom": 0.143, "structure_from_learned_potential": {"lattice_angstrom": [[12.519, 0.0, 0.0], [0.0, 12.519, 0.0], [0.0, 0.0, 12.519]], "sites_fractional": [["O", 0.8099, 0.6949, 0.8244], ["Ba", 0.1008, 0.4714, 0.222], ["Ba", 0.7287, 0.6499, 0.2339], ["Ba", 0.451, 0.0642, 0.3724], ["O", 0.3014, 0.4566, 0.2707], ["O", 0.9992, 0.6401, 0.5823], ["O", 0.8886, 0.5032, 0.2482], ["Ba", 0.3804, 0.809, 0.569], ["Ba", 0.9975, 0.666, 0.9983], ["Nb", 0.0483, 0.0225, 0.9631], ["O", 0.7822, 0.2067, 0.1703], ["O", 0.9184, 0.0823, 0.0345], ["Ba", 0.8353, 0.9995, 0.2201], ["Nb", 0.622, 0.1953, 0.1354], ["O", 0.3947, 0.0292, 0.9534], ["O", 0.2039, 0.6876, 0.6142], ["O", 0.1964, 0.9572, 0.6278], ["O", 0.8481, 0.3104, 0.3645], ["Nb", 0.6747, 0.8605, 0.4226], ["O", 0.6885, 0.4052, 0.2143], ["Nb", 0.3681, 0.3516, 0.1888], ["Ba", 0.1966, 0.118, 0.23], ["O", 0.4121, 0.1981, 0.5313], ["O", 0.0643, 0.0672, 0.828], ["O", 0.7408, 0.0754, 0.7035], ["Nb", 0.0462, 0.5426, 0.6901], ["O", 0.5578, 0.8783, 0.9575], ["Nb", 0.8584, 0.2245, 0.016], ["O", 0.2506, 0.1852, 0.6923], ["Ba", 0.0826, 0.8329, 0.7482], ["O", 0.7089, 0.4905, 0.8173], ["O", 0.1553, 0.4484, 0.6581], ["Nb", 0.5423, 0.5687, 0.4492], ["O", 0.6785, 0.5128, 0.4673], ["O", 0.3637, 0.2453, 0.2923], ["O", 0.9319, 0.9265, 0.643], ["O", 0.1674, 0.5365, 0.039], ["Ba", 0.341, 0.675, 0.2346], ["O", 0.24, 0.7579, 0.4093], ["O", 0.6058, 0.163, 0.2763], ["O", 0.3519, 0.6406, 0.9225], ["O", 0.4138, 0.0059, 0.6219], ["Nb", 0.0342, 0.7905, 0.2573], ["O", 0.4826, 0.1969, 0.7857], ["O", 0.6079, 0.2944, 0.6175], ["O", 0.3997, 0.8116, 0.0593], ["Ba", 0.0531, 0.2609, 0.723], ["O", 0.9881, 0.1888, 0.5418], ["O", 0.3849, 0.999, 0.1859], ["Ba", 0.7295, 0.2928, 0.777], ["O", 0.1208, 0.6929, 0.1908], ["O", 0.5343, 0.8882, 0.4504], ["Nb", 0.3019, 0.5125, 0.9873], ["O", 0.0197, 0.7654, 0.4075], ["O", 0.3955, 0.3897, 0.6532], ["O", 0.7005, 0.8576, 0.633], ["O", 0.933, 0.4522, 0.7089], ["O", 0.5271, 0.6494, 0.3242], ["O", 0.5059, 0.2858, 0.117], ["Ba", 0.3392, 0.5635, 0.7195], ["O", 0.9099, 0.2554, 0.8841], ["O", 0.7774, 0.9791, 0.4631], ["O", 0.4351, 0.7975, 0.7923], ["O", 0.1517, 0.5466, 0.4204], ["O", 0.0478, 0.8751, 0.9547], ["Nb", 0.793, 0.9681, 0.6188], ["Nb", 0.7261, 0.6066, 0.9025], ["Nb", 0.4679, 0.265, 0.6536], ["Nb", 0.9769, 0.2342, 0.4035], ["O", 0.5818, 0.6572, 0.9321], ["Ba", 0.5488, 0.9948, 0.7813], ["Nb", 0.4689, 0.7564, 0.9269], ["O", 0.3017, 0.4167, 0.8786], ["Ba", 0.2791, 0.3657, 0.4659], ["O", 0.1622, 0.08, 0.0321], ["Ba", 0.0571, 0.9713, 0.4744], ["O", 0.7204, 0.7244, 0.4436], ["Ba", 0.6312, 0.3152, 0.4195], ["O", 0.9788, 0.1114, 0.3271], ["O", 0.688, 0.8705, 0.2779], ["Ba", 0.3036, 0.2069, 0.9061], ["O", 0.0752, 0.6251, 0.8103], ["O", 0.4039, 0.4881, 0.0928], ["O", 0.5857, 0.0592, 0.0844], ["O", 0.0967, 0.3018, 0.3554], ["O", 0.2387, 0.0845, 0.4534], ["O", 0.2595, 0.3062, 0.1027], ["Nb", 0.2848, 0.0749, 0.5979], ["O", 0.0751, 0.9308, 0.2518], ["O", 0.7129, 0.2305, 0.9831], ["O", 0.904, 0.785, 0.1895], ["Nb", 0.4565, 0.9622, 0.0624], ["Nb", 0.8272, 0.3746, 0.2224], ["Ba", 0.7826, 0.6281, 0.6169], ["O", 0.7985, 0.5868, 0.0289], ["O", 0.471, 0.4427, 0.425], ["O", 0.4873, 0.6328, 0.5719], ["O", 0.9181, 0.3418, 0.0966], ["Nb", 0.136, 0.6762, 0.4797]]}, "structure_after_r2scan": {"lattice_angstrom": [[12.011, -0.87, -0.11], [-0.87, 12.16, -0.3], [-0.11, -0.3, 12.777]], "sites_fractional": [["O", 0.9012, 0.7473, 0.8093], ["Ba", 0.1296, 0.4547, 0.2194], ["Ba", 0.6729, 0.6024, 0.1321], ["Ba", 0.4532, 0.0684, 0.3711], ["O", 0.3182, 0.465, 0.3133], ["O", 0.9961, 0.6187, 0.6053], ["O", 0.8927, 0.5283, 0.2479], ["Ba", 0.3929, 0.7831, 0.554], ["Ba", 0.0393, 0.6222, 0.9837], ["Nb", 0.046, 0.0182, 0.9841], ["O", 0.8022, 0.2036, 0.1775], ["O", 0.9026, 0.0672, 0.0266], ["Ba", 0.7879, 0.9698, 0.1897], ["Nb", 0.6246, 0.2174, 0.1622], ["O", 0.3906, 0.0293, 0.962], ["O", 0.2095, 0.6535, 0.6093], ["O", 0.1239, 0.0071, 0.6407], ["O", 0.8623, 0.3294, 0.3633], ["Nb", 0.5782, 0.7999, 0.3313], ["O", 0.7023, 0.386, 0.178], ["Nb", 0.4054, 0.3757, 0.2461], ["Ba", 0.174, 0.096, 0.2637], ["O", 0.4432, 0.1426, 0.573], ["O", 0.0943, 0.0633, 0.8574], ["O", 0.7998, 0.1483, 0.4955], ["Nb", 0.0743, 0.5462, 0.711], ["O", 0.5747, 0.9223, 0.9615], ["Nb", 0.8609, 0.2195, 0.022], ["O", 0.272, 0.2032, 0.6755], ["Ba", 0.1376, 0.8569, 0.7785], ["O", 0.7054, 0.5834, 0.7576], ["O", 0.159, 0.4343, 0.677], ["Nb", 0.5515, 0.5704, 0.4373], ["O", 0.6753, 0.5331, 0.5054], ["O", 0.3513, 0.2427, 0.3081], ["O", 0.8424, 0.9166, 0.5571], ["O", 0.2512, 0.5852, 0.0807], ["Ba", 0.2704, 0.774, 0.2186], ["O", 0.2055, 0.7597, 0.4264], ["O", 0.6111, 0.2084, 0.3023], ["O", 0.4679, 0.613, 0.9691], ["O", 0.3338, 0.9516, 0.678], ["Nb", 0.9733, 0.7247, 0.2667], ["O", 0.4681, 0.216, 0.8143], ["O", 0.6274, 0.2939, 0.6675], ["O", 0.4072, 0.8095, 0.043], ["Ba", 0.0643, 0.2261, 0.726], ["O", 0.0377, 0.2248, 0.5235], ["O", 0.3617, 0.9816, 0.1836], ["Ba", 0.7534, 0.3758, 0.8262], ["O", 0.0708, 0.6569, 0.1816], ["O", 0.4411, 0.8422, 0.3576], ["Nb", 0.3588, 0.5001, 0.0405], ["O", 0.9736, 0.7083, 0.4184], ["O", 0.423, 0.3917, 0.6457], ["O", 0.6226, 0.9864, 0.6012], ["O", 0.9571, 0.4707, 0.7796], ["O", 0.554, 0.6406, 0.2998], ["O", 0.4897, 0.2595, 0.1263], ["Ba", 0.3647, 0.5504, 0.7569], ["O", 0.917, 0.2515, 0.8935], ["O", 0.679, 0.9425, 0.3758], ["O", 0.4671, 0.7705, 0.8051], ["O", 0.1209, 0.5167, 0.4207], ["O", 0.0617, 0.8708, 0.9796], ["Nb", 0.7382, 0.0003, 0.5119], ["Nb", 0.7778, 0.6673, 0.8651], ["Nb", 0.4715, 0.2615, 0.6782], ["Nb", 0.9557, 0.2111, 0.4018], ["O", 0.6755, 0.7405, 0.9474], ["Ba", 0.5255, 0.0131, 0.7879], ["Nb", 0.5178, 0.7681, 0.9396], ["O", 0.3218, 0.4234, 0.9135], ["Ba", 0.2558, 0.3743, 0.4946], ["O", 0.151, 0.099, 0.0703], ["Ba", 0.0367, 0.9319, 0.4656], ["O", 0.6122, 0.7385, 0.4712], ["Ba", 0.6785, 0.3249, 0.4742], ["O", 0.9449, 0.0655, 0.3472], ["O", 0.6106, 0.8202, 0.1924], ["Ba", 0.3189, 0.2163, 0.9635], ["O", 0.1515, 0.6391, 0.8163], ["O", 0.4801, 0.4841, 0.1378], ["O", 0.5911, 0.0592, 0.131], ["O", 0.0704, 0.2676, 0.3155], ["O", 0.2499, 0.0418, 0.4609], ["O", 0.2918, 0.366, 0.1201], ["Nb", 0.2719, 0.063, 0.6076], ["O", 0.06, 0.8632, 0.2689], ["O", 0.7138, 0.2331, 0.9938], ["O", 0.8419, 0.7548, 0.2089], ["Nb", 0.4551, 0.9686, 0.0685], ["Nb", 0.8471, 0.3803, 0.2235], ["Ba", 0.8046, 0.696, 0.5882], ["O", 0.818, 0.567, 0.9577], ["O", 0.5271, 0.4271, 0.3562], ["O", 0.4292, 0.5763, 0.5189], ["O", 0.9373, 0.3578, 0.098], ["Nb", 0.1124, 0.6478, 0.4882]]}, "run_times": ["r²SCAN and HSE06 on the channel's crystal in our DFT code (4 atoms): 11 s on 16 vCPUs (Intel Xeon).", "melt and quench of the insulator on the channel with PET-MAD, 10 runs (276 atoms): 1,013 to 7,109 s each on 16 vCPUs (AMD EPYC).", "r²SCAN relaxation of the stack in our DFT code, 10 runs (366 atoms): 547 to 914 s each on 16 vCPUs (AMD EPYC).", "melt, quench and vibrations of the glass with PET-MAD, on its energy's gradient, 6 runs (99 atoms): 1,965 to 2,122 s each on 4 vCPUs (Intel Xeon).", "r²SCAN relaxation of the glass in our DFT code, 6 runs (99 atoms): 332 to 1,158 s each on 16 vCPUs (AMD EPYC, Intel Xeon).", "levels of the glass in our DFT code, once with HSE06 and twice with dielectric-dependent PBE0, 6 runs (99 atoms): 512 to 792 s each on 16 vCPUs (Intel Xeon)."]}